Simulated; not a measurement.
{"formula": "LaBr3", "space_group": "P6_3/m", "property": "dielectric response", "method": {"name": "r²SCAN perturbation theory for the field, and r²SCAN+rVV10 finite displacements for the vibrations, at 0 K", "program": "our DFT code", "known_error": "In our tests against measurements, in r²SCAN, electronic permittivities of main-group and closed-shell compounds were typically 4% too high (65 crystals), and static ones under 20 were 4% off (85, mostly measured at room temperature)."}, "notes": ["The indices and the reflectance, at normal incidence, hold well below the gap and above the vibrations, and the polarisability is by Clausius and Mossotti's relation. A single permittivity is a mean over directions, and the single index and the reflectance follow from the mean electronic permittivity. The principal indices are listed lowest first, and the birefringence is their spread.", "Tensors have x along a and y in the plane of a and b, and a Born tensor is that of the atom at its site's listed position, with a row for each direction of the field.", "The listed frequencies are harmonic, at Γ and transverse, with each degenerate set given once. Stability away from Γ wasn't calculated.", "The remaining notes are on the crystal's structure and ground state.", "Only estimates put some other structures of this formula higher, so one may still be lower. They rest partly on a stored DFT result in VASP's r²SCAN+rVV10, shifted by a fit to the scale of our DFT code's r²SCAN+rVV10, and partly on a structure that a learned potential relaxed, and DFT didn't.", "The gap of a halide in r²SCAN+rVV10 is typically 25 to 35% too narrow, by our tests."], "values": {"static_permittivity": 9.28, "electronic_permittivity": 4.2, "ionic_permittivity": 5.08, "refractive_index": 2.05, "principal_refractive_indices": [2.019, 2.019, 2.109], "birefringence": 0.09, "reflectance_below_the_gap": 0.118, "electronic_polarisability_Å3_per_formula_unit": 15.3, "static_permittivity_tensor": [[8.42, 0, 0], [0, 8.42, 0], [0, 0, 11.0]], "electronic_permittivity_tensor": [[4.08, 0, 0], [0, 4.08, 0], [0, 0, 4.45]], "born_charges_e": [{"site": "La", "mean": 4.02, "tensor": [[3.74, -0.04, 0], [0.04, 3.74, 0], [0, 0, 4.58]]}, {"site": "Br", "mean": -1.34, "tensor": [[-0.69, 0, 0], [-0.03, -1.8, 0], [0, 0, -1.53]]}], "infrared_active_frequencies_cm-1": [117, 120, 133], "permittivity_that_each_adds": [1.47, 2.18, 1.42], "other_optical_frequencies_cm-1": [74, 76, 77, 107, 109, 116, 133, 134, 138, 146, 161], "highest_polar_longitudinal_frequency_cm-1": 189}, "measured": ["Measured on LaBr3 (P63/m): refractive index 2.05 (Ce-doped)."], "structure": {"cell": {"a": 7.964, "c": 4.509}, "sites": [["La", "2c", "1/3", "2/3", 0.25], ["Br", "6h", 0.3841, 0.086, 0.25]], "relaxed_in": "r²SCAN+rVV10", "starting_structure": "a measured one from the Crystallography Open Database"}, "ground_state": {"method": "r²SCAN+rVV10", "program": "our DFT code", "energy_above_hull_meV_per_atom": 0, "magnetic_order": "none"}, "notes_on_the_results": {"notes": ["Of the 5.08 that the ions add to the mean permittivity, 2.18 comes from the vibration at 120 cm⁻¹ (kinetic energy 63% La and 37% Br), 1.47 from that at 117 cm⁻¹ (75% Br and 25% La) and 1.42 from that at 133 cm⁻¹ (61% Br and 39% La). The polar vibrations' mean frequency, weighted by what each adds and taken over inverse squares, is 122 cm⁻¹.", "The lowest optical vibration's kinetic energy is 80% La and 20% Br, and the highest one's 100% Br.", "The structure's symmetry forbids piezoelectricity."]}, "run_times": {"this_property": ["Our DFT code, r²SCAN+rVV10 finite-difference Γ-point phonons with their ground state (8 atoms, 45 k-points): 19 s on 16 vCPUs (AMD EPYC).", "Our DFT code, r²SCAN DFPT permittivity and Born charges with their ground state (8 atoms, 45 k-points, further k-points of its own for the field's response): 24 s on 4 vCPUs (Intel Xeon Platinum 8488C).", "Together these used 6.7 vCPU-minutes."]}}